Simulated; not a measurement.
{"formula": "Ag2Ga2Te3Se", "space_group": "C2", "property": "point defect", "of": {"defect": "Te vacancy", "site": ["Te", "2a", 0, 0.7118, 0]}, "method": {"name": "DD-RSH-CAM supercell at one k-point, with the atoms held where r²SCAN+rVV10 left them after a search in PBEsol, and corrected for its size", "program": "VASP 6.6.1, with our DFT code for the band gap and the permittivities, and pydefect 0.10.1 for the correction", "known_error": "Seven anion vacancies' levels were 0.2 eV from measured ones on average."}, "notes": ["Charges from +2 to −2 were calculated, in a supercell of 48 atoms whose images lie 11.6 Å apart. There, at one mean-value k-point, away from Γ, VASP relaxed 14 defect structures with PBEsol, and then, with r²SCAN+rVV10, the best at each charge that the defect held. A relaxation stops, often at its first step in the second functional, once it is predicted to gain under 4 meV more in the first or 8 meV in the second, and that gain is counted. One that runs out of steps may have up to 50 meV left. The size correction (after Kumagai and Oba) uses a static permittivity of 11.6 to 12.0 by axis. Of two sites it is on the one that is lowest at a charge of +2, by 0.09 eV in PBEsol. Its other charges were started only there, and on another site its levels may differ.", "VASP then ran DD-RSH-CAM on six of the defect's structures and on the perfect cell, with the atoms held. Those are the states that were stable in r²SCAN or might become so, and the hybrid hasn't tested any other charge. The valence-band top is the perfect cell's highest level, moved by r²SCAN's step from its k-point to the true top, and the gap of 1.6 eV is DD-RSH-CAM's by our DFT code. These values leave out spin–orbit coupling, which narrows the ground state's gap by 0.14 eV. DD-RSH-CAM's share of exact exchange falls from 100% at short range to 11% at long range, which is the inverse of the crystal's electronic permittivity, and is half way between at 0.4 Å.", "Only the nearest neighbours are listed, so longer bonds may be left out.", "The remaining notes are on the crystal's structure and ground state.", "r²SCAN+rVV10 puts Cu's and Ag's filled d levels too high, so such a compound's gap is typically 0.6 to 1.1 eV too narrow, and can close.", "With spin–orbit coupling a gap in r²SCAN+rVV10 is usually too narrow, so it needn't be nearer the real one than the gap without."], "caution": "Some of these results are doubtful; see the notes after them.", "values": {"host_band_gap_eV": 1.57, "stable_charges": [2, 0, -1, -2], "transition_levels": [{"charges": "+2/0", "above_valence_band_eV": 0.45, "below_conduction_band_eV": 1.12}, {"charges": "0/-1", "above_valence_band_eV": 0.99, "below_conduction_band_eV": 0.58}, {"charges": "-1/-2", "above_valence_band_eV": 1.17, "below_conduction_band_eV": 0.41}]}, "structure": {"cell": {"a": 13.197, "b": 6.291, "c": 6.198, "beta": 117.02}, "sites": [["Ag", "4c", 0.1179, 0, 0.857], ["Ga", "4c", 0.1218, 0.4778, 0.3822], ["Te", "2a", 0, 0.7118, 0], ["Te", "4c", 0.2499, 0.7345, 0.7341], ["Se", "2b", 0, 0.2663, 0.5]], "relaxed_in": "r²SCAN+rVV10", "starting_structure": "a calculated one from the Open Quantum Materials Database"}, "ground_state": {"method": "r²SCAN+rVV10", "program": "our DFT code", "energy_above_hull_meV_per_atom": 9, "magnetic_order": "none"}, "notes_on_the_results": {"notes": ["As the Fermi level rises through the gap, the defect's charge goes from +2 to 0, then −1, then −2. (+2/0) lies 0.45 eV above the valence-band top and 1.12 eV below the conduction-band bottom. It takes more than one electron at once (negative U), and there the charge +1 lies 0.51 eV higher. (0/−1) lies 0.99 eV above the valence-band top and 0.58 eV below the conduction-band bottom. (−1/−2) lies 1.17 eV above the valence-band top and 0.41 eV below the conduction-band bottom.", "Counting from the valence-band top, the study from r²SCAN+rVV10's energies, in HSE06's gap of 1.3 eV, has (+2/0) at 0.27 eV; (0/−2) at 0.72 eV. That puts (+2/0) 0.99 eV and (0/−2) 0.54 eV below HSE06's conduction-band bottom.", "At a charge of +2, its 2 nearest Ga (at first 2.63 Å away) move about 0.7 Å outwards, and its 2 nearest Ag (at first 2.78 Å away) move about 0.55 Å outwards. At a charge of 0, its 2 nearest Ga (at first 2.63 Å away) move about 0.6 Å inwards, and its 2 nearest Ag (at first 2.78 Å away) move about 0.55 Å outwards. At a charge of −1, with one unpaired electron and 55% of the atoms' spin on two Ga and two Te, one Ag atom nearby moves 1.6 Å towards the site, and then has 1 Ag at 2.68 Å, 2 Ga at 2.78 to 2.84 Å and 2 Te at 2.82 to 3.11 Å, while one other Ag atom moves 1.5 Å towards the site. At a charge of −2, one Ag atom nearby moves 1.5 Å towards the site, and then has 1 Ag at 2.70 Å, 2 Ga at 2.74 to 2.82 Å and 2 Te at 2.84 to 3.09 Å, while one other Ag atom moves 1.5 Å towards the site.", "The charge −1 is stable by only 0.09 eV, which is within this method's error, so it may not be stable at all."]}, "run_times": {"this_property": ["Our DFT code, r²SCAN DFPT permittivity and Born charges with their ground state (8 atoms, 180 k-points, further k-points of its own for the field's response): 3.7 min on 16 vCPUs (AMD EPYC).", "Our DFT code, RPA@r²SCAN dielectric matrix at one q-point with its ground state (8 atoms, 4 k-points, 956 empty bands, 150 eV screening cutoff): 22 s on 16 vCPUs (AMD EPYC).", "Our DFT code, DD-RSH-CAM single point (8 atoms, 75 k-points): 2.4 min on 16 vCPUs (AMD EPYC).", "Our DFT code, DD-RSH-CAM's screened stand-in single point with band energies (8 atoms, 75 k-points, bands at 1 k-point): 2.8 min on 16 vCPUs (AMD EPYC).", "Our DFT code, r²SCAN single point, 2 runs (8 atoms): 12 s (48 k-points) and 27 s (180 k-points) on 4 vCPUs (AMD EPYC).", "Our DFT code, r²SCAN single point with band energies (8 atoms, 120 k-points, bands at 157 k-points): 16 s on 16 vCPUs (AMD EPYC).", "Our DFT code, r²SCAN single point with band energies, 2 runs (8 atoms): 22 s (120 k-points, bands at 5 k-points) and 23 s (75 k-points, bands at 4 k-points) on 4 vCPUs (AMD EPYC).", "Our DFT code, HSE06 single point with band energies (8 atoms, 75 k-points, bands at 1 k-point): 2.2 min on 16 vCPUs (AMD EPYC).", "Our DFT code, HSE06 single point (8 atoms, 75 k-points): 2.1 min on 16 vCPUs (AMD EPYC).", "Our DFT code, r²SCAN DFPT Γ-point phonons, permittivity and Born charges with their ground state (8 atoms, 180 k-points, further k-points of its own for the field's response): 4.6 min on 16 vCPUs (AMD EPYC).", "pydefect, finite-size charge corrections, 23 runs: 2 to 3 s each on 4 vCPUs, summing to 57 s.", "Its runs, timed or not, include those on the perfect crystal, and the semilocal search for the defect's structures."]}}